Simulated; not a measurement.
{"formula": "Co2TiSn", "space_group": "Fm-3m", "property": "surface energy and work function", "of": {"face": "(1 0 0)", "terminations": ["TiSn, with 2 Co at 1.51 Å beneath it as cut", "2 Co, with TiSn at 1.51 Å beneath it as cut"]}, "method": {"name": "r²SCAN on a slab", "program": "dft", "known_error": "In our r²SCAN tests on four faces of Fe and Ni, work functions were 0.25 to 1.0 eV too low, and Fe's mean surface energy matched measurement; other magnets' are untested."}, "notes": ["Those differ slightly, which adds to the error of any difference between the runs, and can by itself fail a check.", "The slab was started in the crystal's magnetic order, and no other was tried at the face.", "The surface stress is rough: in our test on one face of a metal, it went from 0.8 to 1.9 N/m with the mesh and the thickness.", "The moments are sizes, for each element's outermost atoms, however deep those lie. Each is within a sphere whose radius is about 0.4 of its atom's shortest bond, so a change in that bond at the face changes the value by that alone.", "The cut breaks 21.8 Co–Sn (2.62 Å), 21.8 Co–Ti (2.62 Å), 10.9 Co–Co (3.03 Å) and 10.9 Ti–Sn (3.03 Å) bonds per nm², for the two new faces together.", "The slab's two sides differ, so its energy and stress are their means, and any pair of numbers is in the order of the terminations.", "The slab is bare and stoichiometric. A learned potential (PET-OMat) chose its cut and starting positions, from which r²SCAN relaxed it, with its middle held. A reconstruction may have been missed, and no other thickness was tried.", "The values leave out spin–orbit coupling.", "The remaining notes are on the crystal's structure and ground state.", "r²SCAN can give a metal moments that are too large, or that the real one lacks, and can choose the wrong order."], "values": {"mean_surface_energy_J_per_m2": 2.38, "work_function_eV": [3.9, 4.07], "mean_tensile_surface_stress_averaged_over_directions_N_per_m": 2.6, "outer_atoms_move_out_from_slab_middle_A": [{"Ti": -0.09, "Sn": 0.15}, {"Co": -0.12}], "moment_within_spheres_of_topmost_atoms_μB": [{"Co": 1.42}, {"Co": 1.31}], "their_moment_within_spheres_in_the_crystal_μB": [{"Co": 1.25}, {"Co": 1.25}]}, "structure": {"cell": {"a": 6.056}, "sites": [["Co", "8c", 0.25, 0.25, 0.25], ["Ti", "4a", 0, 0, 0], ["Sn", "4b", 0.5, 0.5, 0.5]], "relaxed_in": "r²SCAN", "starting_structure": "a measured one from the Crystallography Open Database", "slab": {"atoms": 16, "thickness_A": 12.1, "surface_cell": {"a": 4.28, "b": 4.28, "gamma": 90.0}}}, "ground_state": {"method": "r²SCAN", "program": "dft", "energy_above_hull_meV_per_atom": 0, "magnetic_order": "ferromagnetic"}, "notes_on_the_results": {"notes": ["Another cut of this face gives 2.42 J/m²."]}, "run_times": {"this_property": ["The learned potential PET-OMat, first guess at the structure, which DFT may not use (4 atoms): 9 s on 4 vCPUs (Intel Xeon).", "The learned potential PET-OMat, screening and relaxations of candidate slabs, 3 runs (at most 96 atoms): from 19 s (1 face) to 97 s (8 faces) on 16 vCPUs, summing to 2.6 min.", "r²SCAN relaxation in a fixed cell, 4 runs (spin-polarised, cell with vacuum): from 28 s (16 atoms, 81 k-points, 4 steps) to 1.8 min (32 atoms, 36 k-points, 5 steps) on 16 vCPUs (AMD EPYC), summing to 5.1 min.", "r²SCAN single point, 7 runs (spin-polarised): from 28 s (12 atoms, 169 k-points, cell with vacuum) to 1.8 min (32 atoms, 81 k-points, cell with vacuum) on 16 vCPUs (AMD EPYC), summing to 6.8 min.", "r²SCAN single point, 3 runs (4 atoms, spin-polarised): from 55 s (3,211 k-points) to 1.9 min (3,627 k-points) on 4 vCPUs (AMD EPYC), summing to 3.8 min.", "r²SCAN relaxation in a fixed cell (12 atoms, 81 k-points, spin-polarised, cell with vacuum, 9 steps): 3.8 min on 16 vCPUs (AMD EPYC).", "Together these used 5.2 vCPU-hours.", "These runs were for 5 cuts of its faces together."]}}